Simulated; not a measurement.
{"title": "HF breaking the last Si–Ge back bond of (*Ge)SiH₂(OH), on Ge(111), with one H on each top Ge atom", "sort": "cleavage of the last back bond", "process": "chemical etching, by neutral molecules or atoms in a vacuum, with no ions, light or solvent", "equation": "(*Ge)SiH₂(OH) + HF(g) → *GeH + SiH₂F(OH)(g)", "notation": "A star marks an atom that is bound to the rest of the solid, a dot a dangling bond, and (g) one molecule or atom in the gas.", "surface": "Ge(111), with one H on each top Ge atom. In place of one H, a further Si atom with H, H and OH was bound to the surface.", "molecules": ["HF, hydrogen fluoride"], "series": [{"series": "A molecule breaks one of a surface atom's bonds (the proton's relay: none; the surface: Ge(111), with one H on each top Ge atom; the site: 1; the bond: to *Ge (a back bond); the atom's end groups: H₂(OH); the atom's bonds to the solid: 1; the added atom: Si)", "what_changes": "the etchant", "here": "HF"}, {"series": "A molecule breaks one of a surface atom's bonds (the etchant: HF; the surface: Ge(111), with one H on each top Ge atom; the site: 1; the bond: to *Ge (a back bond); the atom's end groups: H₂(OH); the atom's bonds to the solid: 1; the added atom: Si)", "what_changes": "the proton's relay", "here": "none"}, {"series": "A molecule breaks one of a surface atom's bonds (the etchant: HF; the proton's relay: none; the surface: Ge(111), with one H on each top Ge atom; the site: 1; the bond: to *Ge (a back bond); the atom's bonds to the solid: 1; the added atom: Si)", "what_changes": "the atom's end groups", "here": "H₂(OH)"}], "method": {"slab": "The slab was cut from the bulk crystal, with 3 bilayers and an H-capped back. The lowest bilayer and its H are held. For this record DFT relaxed all but the 27 held atoms of the slab's 76 (Ge₅₄SiH₂₀O), in a periodic cell of 12.00 by 12.00 Å at 120° (1.25 nm²) that is 27.5 Å high. The cell's sides and the held atoms' places were set beforehand, with our DFT code, another plane-wave PAW code.", "dft": "Plane-wave PAW DFT in VASP 6.6.1, with a cutoff of 500 eV, a 2×2 mesh of k-points shifted from Γ by 0.5 and 0.5 of a step, Gaussian smearing of 0.01 eV and a dipole correction. Each gas is one molecule in a box, at the same cutoff. The PAW datasets are VASP's F_GW_new, Ge_GW, Ge_d, H_GW, O_GW_new and Si, whose projectors are applied in real space on slabs. Of an element's two, the one with the d shell as valence is for its atoms in the bonds that the search named, those that leave, those bound to N, O or F before the step, and a gas's. Structures were converged on r²SCAN+rVV10's own forces, to 0.045 eV/Å unless a doubt says otherwise, by our optimiser, in which a learned potential only chooses the next point. Each energy is then a single point from a fresh start, with its total moment held at a whole number. Where a closed shell on a slab had orbitals that polarise easily, or a narrow gap, a start with opposed moments was tried too, and a triplet if that won, if the gap was narrow or, in r²SCAN+rVV10, if one atom had filled and empty levels close together. A molecule with a small gap was tried at other total moments. Other methods began from r²SCAN+rVV10's moments, and on a slab kept an open shell's total. The lowest state is given, and that search can miss a lower one. The values in HSE06-D3(BJ), rev-vdW-DF2 and RPBE are such single points on r²SCAN+rVV10's structures, and not those methods' own minima or saddles. RPBE has no dispersion term, so can put a state that dispersion binds, as it does a large adsorbed molecule, far too high. Short launches in RPBE start each run, seed its spins, and print the charges of r²SCAN+rVV10's orbitals, which they then hold still. Their energies and forces, of which VASP can warn, aren't used. HSE06's exact exchange is on VASP's coarser grid (PRECFOCK = Fast), which by an estimate puts about 1% of such cases off by 0.02 to 0.05 eV, or over 10% of a small value.", "search": "Paths were searched with the potential PET-MAD (PET-MAD-S 1.6, learned from r²SCAN without spin), with D3(BJ) added. From 1 choice of reacting atoms it relaxed 112 poses with the bonds half made, tried to climb from 16 of them to saddles, and drove the bonds from 10 other starts, and found 24 paths, repeats included. 4 of the lowest paths were then tried in DFT. The record gives one that runs downhill from the gas if there is one, and otherwise the lowest, preferring those without side reactions. Each saddle has a negative curvature in DFT, and was followed down on both sides. A lower path, or another reaction altogether, may exist. Any barrier between the gas and the path's start wasn't searched for in DFT. Beside those counts, a second search from 40 new starts, with another learned potential, offered DFT two further paths. The path that is given came from it. The lowest product was also sought by a second search, from new starts.", "clusters": "A value “on a cluster” is the slab's in HSE06-D3(BJ), plus the named method's less HSE06-D3(BJ)'s on H13FGe4OSi, which is cut from each structure around the reacting atoms, with H on its 9 cut bonds. A gas is its own cluster. Those runs are PySCF's, all-electron and scalar-relativistic (X2C), with density fitting and no counterpoise correction. The functionals are in x2c-TZVPPall with added diffuse functions, and the VV10 and rVV10 terms are evaluated on densities that were converged without them. CCSD(T) is on restricted Hartree–Fock orbitals in x2c-TZVPPall, with a frozen core, and without the empty natural orbitals that MP2 and HSE06 hardly fill. MP2 adds those orbitals and the step to x2c-QZVPPall with diffuse functions, without extrapolating. Whatever the cluster leaves out, such as most of a molecule's binding by dispersion, stays the hybrid's. As a test of the cut, the change from r²SCAN+rVV10 to HSE06-D3(BJ) in the barrier differs by 0.01 eV between cluster and slab, or 0% of that value. In six steps of deposition, ωB97M-V's values on a cluster lay a mean 0.07 eV (6%) from its values on the whole slab in our DFT code, mostly binding more, and 0.19 eV (25%) for one adsorption.", "zero_point_terms": "They are harmonic, from the vibrations of 11 atoms at and around the reacting bonds, with all the others held. DFT's are from central differences of 0.03 Å, which soften the turning of an X–H, so that a free H₂'s or HF's reads up to about 200i cm⁻¹. "}, "known_errors": ["Where 17 saddles from the same search were set against experiments, mostly for small molecules on silicon and metals, r²SCAN+rVV10's energy from the gas was off by 0.38 eV on average (70% of their mean size), and too low in 16. Against seven measured activation energies of eliminations from silanes, halodisilanes and germanes in the gas, r²SCAN+rVV10 with zero-point terms was off by 0.18 eV on average (8%), and missed our mark on the changes between like reactions (0.28 eV off, or about 100% of their mean size). On those molecules ωB97M-V (7%) and CCSD(T) (5%) met our marks. The highest step of one atom's removal didn't predict the measured activation energies of eight whole etches of Si and SiO₂, and missed our mark. Three of those, all by halogens or their atoms, had a stage for which no path to a stable product was found, and the other five were off by 0.8 eV on average (about 80%). These checks, and any counts of repeated searches, are from calculations in our DFT code, another code. The quickest 26 of 28 steps that were searched afresh in both codes had the same sort of outcome, though in one a search found only a part of the path. Their r²SCAN+rVV10 barriers and other energies differed by a mean 0.018 eV (under 2%), and by at most 0.05 eV but for two reaction energies (0.13 and 0.28 eV), whose searches probably found different products. The other 2 weren't compared.", "In a random 44 steps with a whole barrier, a harder search from another seed moved that by a mean 0.04 eV (3%), and lowered no highest saddle by over 0.05 eV, but in two it found only a barrier 0.3 or 0.5 eV (5 or 48%) higher. Of eight with a partial or stray path, it lowered one by 1.05 eV (75% of those barriers' mean). Of 11 with no barrier, it gave a saddle in one. ", "Energies are electronic ones, extrapolated to no smearing, with no zero-point, thermal or entropy terms and no spin–orbit coupling. They hold for this slab and coverage, and the slab's size wasn't varied for this case."], "reacting_bonds": {"mechanism_searched": "The reacting Si atom gains F, and the Ge atom from which it parts gains H.", "site_and_mechanism": "directly", "bonds_to_form": ["Si72–F77", "Ge46–H78"], "bonds_to_break": ["F77–H78", "Si72–Ge46"]}, "outcome": "One saddle was found on the path.", "values": [{"quantity": "barrier", "definition": "The energy of the saddle less that of the adsorbed complex. The path itself starts 0.26 eV above the latter, and no barrier between those two was calculated.", "eV": {"r²SCAN+rVV10": 1.48, "CCSD(T) on a cluster": 1.8, "HSE06-D3(BJ)": 1.65, "rev-vdW-DF2": 1.45, "RPBE": 1.57, "ωB97M-V on a cluster": 1.68}, "agreement": "The slab's 3 methods with dispersion span 0.20 eV, or 14% of r²SCAN+rVV10's value.", "zero_point_term_to_add_eV": {"r²SCAN+rVV10": -0.12}}, {"quantity": "saddle's energy from the gas", "definition": "The energy of the saddle less that of the reactants apart. It's negative where the saddle lies below the gas's level.", "eV": {"r²SCAN+rVV10": 1.06, "CCSD(T) on a cluster": 1.44, "HSE06-D3(BJ)": 1.25, "rev-vdW-DF2": 1.06, "RPBE": 1.38, "ωB97M-V on a cluster": 1.3}, "agreement": "The slab's 3 methods with dispersion agree on the sign, and span 0.19 eV, or 18% of r²SCAN+rVV10's value. RPBE, without dispersion, has the same sign as r²SCAN+rVV10.", "zero_point_term_to_add_eV": {"r²SCAN+rVV10": -0.03}}, {"quantity": "reverse barrier", "definition": "The energy of the saddle less that of the path's end.", "eV": {"r²SCAN+rVV10": 2.36, "CCSD(T) on a cluster": 2.74, "HSE06-D3(BJ)": 2.38, "rev-vdW-DF2": 2.21, "RPBE": 2.4, "ωB97M-V on a cluster": 2.62}, "agreement": "The slab's 3 methods with dispersion span 0.17 eV, or 7% of r²SCAN+rVV10's value.", "zero_point_term_to_add_eV": {"r²SCAN+rVV10": -0.07}}, {"quantity": "adsorption energy", "definition": "The energy of the adsorbed complex less that of the reactants apart. It's negative where the gas binds, before it reacts. Only places near the reacting sites were searched.", "eV": {"r²SCAN+rVV10": -0.43, "CCSD(T) on a cluster": -0.36, "HSE06-D3(BJ)": -0.4, "rev-vdW-DF2": -0.4, "RPBE": -0.19, "ωB97M-V on a cluster": -0.38}, "agreement": "The slab's 3 methods with dispersion agree on the sign, and span 0.03 eV, or 7% of r²SCAN+rVV10's value. RPBE, without dispersion, has the same sign as r²SCAN+rVV10.", "zero_point_term_to_add_eV": {"r²SCAN+rVV10": 0.08}}, {"quantity": "reaction energy", "definition": "The energy of the products apart less that of the reactants apart. It's negative where the step releases energy. The surface after was relaxed from this path's end, and may not be in its lowest form.", "eV": {"r²SCAN+rVV10": -1.13, "CCSD(T) on a cluster": -1.09, "HSE06-D3(BJ)": -0.88, "rev-vdW-DF2": -1.0, "RPBE": -1.25, "ωB97M-V on a cluster": -1.1}, "agreement": "The slab's 3 methods with dispersion agree on the sign, and span 0.25 eV, or 22% of r²SCAN+rVV10's value. RPBE, without dispersion, has the same sign as r²SCAN+rVV10.", "zero_point_term_to_add_eV": {"r²SCAN+rVV10": 0.01}}, {"quantity": "reaction energy before anything leaves", "definition": "The energy of the path's end less that of the reactants apart.", "eV": {"r²SCAN+rVV10": -1.3, "CCSD(T) on a cluster": -1.3, "HSE06-D3(BJ)": -1.13, "rev-vdW-DF2": -1.16, "RPBE": -1.02, "ωB97M-V on a cluster": -1.33}, "agreement": "The slab's 3 methods with dispersion agree on the sign, and span 0.17 eV, or 13% of r²SCAN+rVV10's value. RPBE, without dispersion, has the same sign as r²SCAN+rVV10.", "zero_point_term_to_add_eV": {"r²SCAN+rVV10": 0.03}}, {"quantity": "desorption energy of what leaves", "definition": "The energy of the products apart less that of the path's end. It includes the surface's relaxation afterwards, and no barrier to it was searched for.", "eV": {"r²SCAN+rVV10": 0.17, "CCSD(T) on a cluster": 0.22, "HSE06-D3(BJ)": 0.25, "rev-vdW-DF2": 0.16, "RPBE": -0.23, "ωB97M-V on a cluster": 0.23}, "agreement": "The slab's 3 methods with dispersion agree on the sign, and span 0.09 eV, or 53% of r²SCAN+rVV10's value. RPBE, without dispersion, has the opposite sign to r²SCAN+rVV10.", "zero_point_term_to_add_eV": {"r²SCAN+rVV10": -0.02}}], "rate_constants": {"about": "log₁₀ of rates in s⁻¹ over one saddle at one site, by harmonic transition-state theory. Each takes its method's energies, and r²SCAN+rVV10's quantum vibrations of the atoms that the zero-point terms cover, with those under 50 cm⁻¹ raised to that. The spread is that of the methods with dispersion. It isn't the whole error, since tunnelling, other paths, anharmonic motion and the other atoms' entropy are left out. None is given where a barrier is too low for the theory, or from a molecule that the method binds by under 3kT. They haven't been checked against measurements, and aren't rates of growth or etching.", "tables": [{"of": "From the gas over the saddle. It's for a free site and an ideal gas at 1 Torr, and holds while adsorbed molecules mostly desorb again. None is given where they would mostly fill the site.", "rates": [{"celsius": 25, "log10_per_second": {"r²SCAN+rVV10": -14.4, "CCSD(T) on a cluster": -20.9, "HSE06-D3(BJ)": -17.7, "rev-vdW-DF2": -14.4, "RPBE": -19.9, "ωB97M-V on a cluster": -18.5}, "spread_in_decades": 6.5}, {"celsius": 250, "log10_per_second": {"r²SCAN+rVV10": -7.2, "CCSD(T) on a cluster": -10.9, "HSE06-D3(BJ)": -9.1, "rev-vdW-DF2": -7.2, "RPBE": -10.3, "ωB97M-V on a cluster": -9.5}, "spread_in_decades": 3.7}, {"celsius": 600, "log10_per_second": {"r²SCAN+rVV10": -3.3, "CCSD(T) on a cluster": -5.5, "HSE06-D3(BJ)": -4.4, "rev-vdW-DF2": -3.3, "RPBE": -5.1, "ωB97M-V on a cluster": -4.6}, "spread_in_decades": 2.2}]}, {"of": "From the adsorbed complex over the saddle. The molecule can desorb instead, so this doesn't rank gases by how readily they react.", "rates": [{"celsius": 25, "log10_per_second": {"r²SCAN+rVV10": -11.2, "CCSD(T) on a cluster": -16.5, "HSE06-D3(BJ)": -14.0, "rev-vdW-DF2": -10.7, "RPBE": -12.7, "ωB97M-V on a cluster": -14.5}, "spread_in_decades": 5.8}, {"celsius": 250, "log10_per_second": {"r²SCAN+rVV10": -1.3, "CCSD(T) on a cluster": -4.3, "HSE06-D3(BJ)": -2.9, "rev-vdW-DF2": -1.0, "RPBE": null, "ωB97M-V on a cluster": -3.2}, "spread_in_decades": 3.3}, {"celsius": 600, "log10_per_second": {"r²SCAN+rVV10": 4.0, "CCSD(T) on a cluster": 2.2, "HSE06-D3(BJ)": 3.0, "rev-vdW-DF2": 4.1, "RPBE": null, "ωB97M-V on a cluster": 2.9}, "spread_in_decades": 1.9}]}, {"of": "Backwards from the path's end over the saddle. The molecule can desorb instead, so this doesn't rank gases by how readily they react.", "rates": [{"celsius": 25, "log10_per_second": {"r²SCAN+rVV10": -27.0, "CCSD(T) on a cluster": -33.5, "HSE06-D3(BJ)": -27.3, "rev-vdW-DF2": -24.5, "RPBE": null, "ωB97M-V on a cluster": -31.4}, "spread_in_decades": 9.0}, {"celsius": 250, "log10_per_second": {"r²SCAN+rVV10": -10.3, "CCSD(T) on a cluster": -14.0, "HSE06-D3(BJ)": -10.5, "rev-vdW-DF2": -8.9, "RPBE": null, "ωB97M-V on a cluster": -12.8}, "spread_in_decades": 5.1}, {"celsius": 600, "log10_per_second": {"r²SCAN+rVV10": null, "CCSD(T) on a cluster": null, "HSE06-D3(BJ)": -1.5, "rev-vdW-DF2": null, "RPBE": null, "ωB97M-V on a cluster": null}}]}]}, "notes": ["A separate search over sites and conformers found no product of this equation alone that lies more than 0.05 eV below this path's."], "states": {"about": "All of these are r²SCAN+rVV10's, unless a key names another method. An atom's number is its place in the cell, and a bonded neighbour is any atom within about 1.3 times the sum of the covalent radii, which at a saddle can be a mere contact. Energies count from the surface before the step, with any arriving gas far away. An imaginary wavenumber is from DFT's curvature along a direction that the optimiser's model gave, so its size is roughly a lower limit. Stiff vibrations are the harmonic ones above 1300 cm⁻¹, of the atoms around the reacting bonds alone. A slab's gap and edges are those of the whole thin slab at its k-points, surface states and underside included, so they aren't the material's own. Those points omit Γ, so they can overstate even the slab's gap, and serve only to compare states. Where a molecule has no bound empty level, its LUMO is a state of its box. The dipole is the whole cell's, and is positive where its positive end is on top. Bader's charges are left out where their basins were doubtful, and on a slab with covalent bonds between like atoms, where their signs can mislead. Hirshfeld's are on another scale, and are usually several times smaller. ", "in_order": [{"state": "the surface before the step", "is": "a minimum", "lengths_Å": {"Si72–Ge46": 2.38}, "stiff_vibrations_per_cm": [2177, 2225, 3753], "bonded_neighbours_Å": {"Ge46": "Si72 2.38, Ge39 2.44, Ge40 2.44, Ge37 2.45", "Si72": "H73 1.48, H74 1.49, O75 1.65, Ge46 2.38"}, "hirshfeld_charges_e": {"Ge46": -0.01, "Si72": 0.31}, "gap_eV": {"r²SCAN+rVV10": 1.48, "HSE06-D3(BJ)": 1.82}, "band_edges_from_the_vacuum_eV": {"r²SCAN+rVV10": {"highest_filled": -4.84, "lowest_empty": -3.36}, "HSE06-D3(BJ)": {"highest_filled": -5.03, "lowest_empty": -3.21}}, "dipole_e_Å": -0.11}, {"state": "the arriving gas", "is": "a molecule of HF", "lengths_Å": {"F77–H78": 0.92}, "stiff_vibrations_per_cm": [4055], "bonded_neighbours_Å": {"F77": "H78 0.92", "H78": "F77 0.92"}, "hirshfeld_charges_e": {"F77": -0.22, "H78": 0.22}, "homo_lumo_gap_eV": {"r²SCAN+rVV10": 9.72, "HSE06-D3(BJ)": 10.73}}, {"state": "the adsorbed complex", "is": "a minimum off the path, the lowest that was found with the gas whole, which may lie at another site", "energy_eV": -0.43, "lengths_Å": {"F77–H78": 0.95, "H78–O75": 1.66, "H78–Si72": 2.81}, "stiff_vibrations_per_cm": [2198, 2237, 3486, 3781], "bonded_neighbours_Å": {"Si72": "H73 1.48, H74 1.49, O75 1.67, Ge46 2.38", "O75": "H76 0.96, Si72 1.67", "F77": "H78 0.95", "H78": "F77 0.95"}, "hirshfeld_charges_e": {"Si72": 0.31, "O75": -0.24, "F77": -0.24, "H78": 0.12}, "gap_eV": {"r²SCAN+rVV10": 1.48, "HSE06-D3(BJ)": 1.82}, "dipole_e_Å": -0.18}, {"state": "the path's start", "is": "a minimum", "energy_eV": -0.17, "lengths_Å": {"Si72–F77": 4.56, "Ge46–H78": 4.79, "F77–H78": 0.93, "Si72–Ge46": 2.39}}, {"state": "the saddle", "is": "a saddle", "energy_eV": 1.06, "lengths_Å": {"Si72–F77": 1.91, "Ge46–H78": 1.85, "F77–H78": 1.17, "Si72–Ge46": 2.66}, "angles_deg": {"H78–F77–Si72": 71, "Ge46–Si72–F77": 80, "F77–H78–Ge46": 164, "Si72–Ge46–H78": 45}, "imaginary_wavenumber_per_cm": 877, "stiff_vibrations_per_cm": [1431, 2081, 2241, 3798], "bonded_neighbours_Å": {"Ge46": "H78 1.85, Ge40 2.44, Ge37 2.45, Ge39 2.45, Si72 2.66", "Si72": "H73 1.48, H74 1.50, H78 1.88, O75 1.64, F77 1.91, Ge46 2.66", "F77": "H78 1.17, Si72 1.91", "H78": "F77 1.17, Ge46 1.85, Si72 1.88"}, "hirshfeld_charges_e": {"Ge46": 0.0, "Si72": 0.36, "F77": -0.14, "H78": 0.05}, "gap_eV": {"r²SCAN+rVV10": 1.5, "HSE06-D3(BJ)": 1.83}, "dipole_e_Å": -0.17}, {"state": "the path's end", "is": "a minimum", "energy_eV": -1.3, "lengths_Å": {"Si72–F77": 1.6, "Ge46–H78": 1.54, "F77–H78": 3.41, "Si72–Ge46": 4.37}, "stiff_vibrations_per_cm": [2056, 2253, 2284, 3817], "bonded_neighbours_Å": {"Ge46": "H78 1.54, Ge39 2.43, Ge40 2.44, Ge37 2.44", "Si72": "H73 1.47, H74 1.48, F77 1.60, O75 1.63", "F77": "Si72 1.60", "H78": "Ge46 1.54"}, "hirshfeld_charges_e": {"Ge46": 0.06, "Si72": 0.46, "F77": -0.2, "H78": -0.06}, "gap_eV": {"r²SCAN+rVV10": 1.49, "HSE06-D3(BJ)": 1.82}, "dipole_e_Å": -0.24}, {"state": "the surface after the step", "is": "a minimum", "lengths_Å": {"Ge46–H78": 1.54}, "stiff_vibrations_per_cm": [2036], "bonded_neighbours_Å": {"Ge46": "H78 1.54, Ge39 2.44, Ge40 2.44, Ge37 2.44", "H78": "Ge46 1.54"}, "hirshfeld_charges_e": {"Ge46": 0.05, "H78": -0.06}, "gap_eV": {"r²SCAN+rVV10": 1.49, "HSE06-D3(BJ)": 1.82}, "band_edges_from_the_vacuum_eV": {"r²SCAN+rVV10": {"highest_filled": -4.69, "lowest_empty": -3.2}, "HSE06-D3(BJ)": {"highest_filled": -4.87, "lowest_empty": -3.06}}, "dipole_e_Å": 0.0}, {"state": "the leaving gas", "is": "a molecule of SiH₃OF", "lengths_Å": {"Si72–F77": 1.59}, "stiff_vibrations_per_cm": [2243, 2286, 3862], "bonded_neighbours_Å": {"Si72": "H73 1.47, H74 1.48, F77 1.59, O75 1.63", "F77": "Si72 1.59"}, "hirshfeld_charges_e": {"Si72": 0.48, "F77": -0.21}, "homo_lumo_gap_eV": {"r²SCAN+rVV10": 7.76, "HSE06-D3(BJ)": 8.28}}]}, "structures": {"about": "Positions in Å of the reacting groups and the atoms that hold them, with the vacuum along +z. The minima and saddles are r²SCAN+rVV10's. The slab is periodic in its plane, so two bonded atoms may be printed a cell apart.", "the path's start": "Ge37 2.02 8.07 14.05; Ge39 3.99 4.62 14.06; Ge40 6.00 8.08 14.06; Ge46 4.01 6.92 14.89; Si72 3.90 6.89 17.27; H73 4.98 6.04 17.82; H74 4.07 8.29 17.76; O75 2.49 6.22 17.78; H76 1.66 6.57 17.42; F77 4.13 2.35 17.55; H78 4.86 2.82 17.21", "the saddle": "Ge37 2.00 8.08 14.07; Ge39 4.00 4.62 14.03; Ge40 6.01 8.08 14.09; Ge46 4.00 6.92 14.87; Si72 3.92 7.81 17.38; H73 5.17 7.78 18.16; H74 4.02 9.07 16.57; O75 2.48 8.01 18.14; H76 2.06 8.86 17.95; F77 3.74 5.93 17.68; H78 3.89 6.13 16.54", "the path's end": "Ge37 2.00 8.08 14.09; Ge39 4.00 4.61 14.03; Ge40 6.00 8.08 14.10; Ge46 4.00 6.90 14.85; Si72 3.72 9.50 18.35; H73 4.66 8.98 19.36; H74 4.12 9.17 16.97; O75 3.63 11.11 18.59; H76 3.16 11.64 17.94; F77 2.31 8.80 18.57; H78 4.00 6.81 16.39"}, "run_times": ["relaxations with the learned potential PET-MAD and D3(BJ) (76 atoms): 62 s on 8 vCPUs (AMD EPYC).", "search for the step's paths with the learned potential PET-MAD and D3(BJ) (78 atoms): 1,563 s on 16 vCPUs (AMD EPYC).", "starts for a second search with the learned potential PET-MAD and D3(BJ) (78 atoms): 197 s on 8 vCPUs (Intel Xeon).", "searches for saddles and their ends with a learned potential, and not DFT (78 atoms): 29 s on one shared H100.", "single points on a second search's paths with the learned potential PET-MAD and D3(BJ) (78 atoms): 73 s on 4 vCPUs (AMD EPYC).", "search for the lowest product with the learned potential PET-MAD and D3(BJ) (78 atoms): 93 s on 16 vCPUs (Intel Xeon).", "first guesses at the step's saddles with the learned potential PET-MAD and D3(BJ) (78 atoms): 189 s on 16 vCPUs (Intel Xeon).", "relaxations with a learned potential, and not DFT (72 atoms): 8 s on one shared H100.", "checks of the proposed structures with the learned potential PET-MAD and D3(BJ) (78 atoms): 31 s on 8 vCPUs (Intel Xeon).", "single points of a molecule or a capped cluster in HSE06-D3(BJ), ωB97M-V, r²SCAN+rVV10, in a triple-zeta basis, in PySCF, 7 runs (2 to 20 atoms): 10 to 204 s each on 8 vCPUs (AMD EPYC, Intel Xeon).", "CCSD(T) of a molecule or a capped cluster in a triple-zeta basis, with MP2 in a quadruple-zeta one, in PySCF, 5 runs (14 to 20 atoms): 229 to 2,403 s each on 16 vCPUs (AMD EPYC, Intel Xeon).", "CCSD(T) of a molecule or a capped cluster in a triple-zeta basis, with MP2 in a quadruple-zeta one, in PySCF, 2 runs (2 to 6 atoms): 10 to 17 s each on 8 vCPUs (AMD EPYC)."]}